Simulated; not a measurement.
{"formula": "Na2CaP2O7", "space_group": "P-1", "property": "quasiparticle band gap", "method": {"name": "G₀W₀ from r²SCAN, without phonons or spin–orbit coupling", "program": "dft", "known_error": "In our tests on 11 crystals to which it gave over 7 eV, G₀W₀ from r²SCAN missed the measured band gap by 0.45 eV on average and by up to 0.9, and was too wide in all five oxides and too narrow in three of four fluorides."}, "notes": ["Excitons absorb light below this gap: by some tens of meV in a covalent semiconductor, by up to several tenths of an eV in an oxide, and by 1 to 4 eV where molecular ions or separate groups, such as NO₂⁻ or VO₄³⁻, hold them.", "The DFT code gives the quasiparticle levels, and our own scripts extrapolate them in plane waves and k-points and interpolate them onto a denser mesh of k-points.", "Coordinates of k are in the reciprocal axes of the conventional cell."], "structure": {"cell": {"a": 5.393, "b": 7.084, "c": 8.847, "alpha": 68.86, "beta": 89.38, "gamma": 89.13}, "sites": [["Na", "2i", 0.2366, 0.3695, 0.0524], ["Na", "2i", 0.27, 0.2948, 0.4844], ["Ca", "2i", 0.2339, 0.7499, 0.2172], ["P", "2i", 0.2474, 0.6179, 0.6727], ["P", "2i", 0.2914, 0.9286, 0.8102], ["O", "2i", 0.0113, 0.4473, 0.2618], ["O", "2i", 0.1592, 0.1323, 0.7488], ["O", "2i", 0.1656, 0.7695, 0.9535], ["O", "2i", 0.2722, 0.8531, 0.6563], ["O", "2i", 0.2825, 0.6294, 0.4989], ["O", "2i", 0.4329, 0.0546, 0.1639], ["O", "2i", 0.4554, 0.5021, 0.7845]], "relaxed_in": "r²SCAN", "starting_structure": "a measured one from the Crystallography Open Database"}, "values": {"band_gap_eV": 8.7, "gap_type": "indirect, but nearly direct", "valence_top_at": "zone-boundary point k = (0.5, 0, 0.5)", "conduction_bottom_at": "Γ", "least_direct_gap_eV": 8.75, "least_direct_gap_at": "Γ", "numerical_error_eV": 0.1, "quasiparticle_weight_at_valence_top": 0.81, "quasiparticle_weight_at_conduction_bottom": 0.88, "gap_between_the_same_states_in_r²SCAN_eV": 5.82, "gap_between_the_same_states_with_bare_exchange_eV": 15.2}, "ground_state": {"method": "r²SCAN", "program": "dft", "energy_above_hull_meV_per_atom": 1, "band_gap_eV": 5.81, "magnetic_order": "none"}, "notes_on_the_results": {"notes": ["Other k-points, in another valley or along a flat band, lie so near an edge in energy that whether the gap is direct is too close to tell. Taken at face value, the valence band is about as high at the zone-boundary point k = (0.5, 0.5, 0.5) as at the zone-boundary point k = (0.5, 0, 0.5).", "On 16 k-points, with the screening and the empty bands cut off at 100 eV, G₀W₀'s gap is an unconverged 8.04 eV. Extrapolating the mesh, from 8 and 16 points, changes that by −0.01 eV. Extrapolating the basis, by runs with harder PAW files and cutoffs of up to 260 eV on a coarser mesh, and by a remainder that is fitted to higher cutoffs in small cells, changes it by +0.67 eV. The numerical error is about ±0.10 eV, mostly from the basis.", "Leaving out phonons usually makes so wide a gap wider than the real one, but G₀W₀ itself can fall short here, and the two errors then partly cancel: against measured gaps with the phonons' narrowing removed, G₀W₀ from r²SCAN was 0.3 eV too narrow in MgO and 0.9 in LiF."]}, "run_times": {"this_property": ["G₀W₀@r²SCAN quasiparticle energies with their ground state, 4 runs (24 atoms): from 24 s (2 k-points, 796 bands, 100 eV screening cutoff) to 70 s (2 k-points, 1,597 bands, 165 eV screening cutoff) on 4 vCPUs (Intel Xeon), summing to 3.1 min.", "G₀W₀@r²SCAN quasiparticle energies with their ground state, 2 runs (24 atoms): 35 s (16 k-points, 796 bands, 100 eV screening cutoff) and 65 s (2 k-points, 3,080 bands, 260 eV screening cutoff) on 16 vCPUs (Intel Xeon).", "r²SCAN single point with band energies (24 atoms, 36 k-points, bands at 5 k-points): 4 s on 16 vCPUs (Intel Xeon).", "Together these used 40 vCPU-minutes."]}}